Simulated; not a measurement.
{"step": "CH3C(O)O* + O* → CH2C(O)O* + OH*", "face": "Ru(10-11)", "about": "Part of a network of reactions for the thermal atomic layer deposition of Ru on itself. The slab was cut from the crystal at rev-vdW-DF2's lattice (a = 2.711, c = 4.276 Å), and is 6.5 Å thick, with its lowest 50% of atoms held. In rev-vdW-DF2 its surface energy is 10% above that of the lowest face that was tried, (0001). In rev-vdW-DF2's tests of this slab with Cl, CO and an adatom, a finer k-mesh than the energies' moved an energy of adsorption by up to 0.02 eV (1.0%), a wider cell (where the site was the same) by 0.008 eV (0.4%), and more held layers by 0.09 eV (4.8%), where the percentages are of those energies' mean size.", "method": "Plane-wave PAW DFT in our DFT code. rev-vdW-DF2 made the structures and vibrations, from starts that learned potentials proposed, and r²SCAN+rVV10, optB88-vdW and RPBE are single points on those structures. optB88-vdW is close kin to rev-vdW-DF2, so their agreement shows little, and RPBE has no dispersion, so it binds large fragments too weakly. A star marks what is adsorbed. Each fragment is alone in its cell on a clean face, where a film that grows is crowded and rough. Energies are electronic, with no zero-point energy unless they say so. The slab is Ru56, with its lowest 28 atoms held, in a cell of 0.93 nm² by 25 Å, with a dipole correction. Its k-mesh is 2×2 shifted for structures and 3×3 for energies, which are extrapolated from a Gaussian smearing of 0.2 eV. Each energy had a search for lower electronic states. rev-vdW-DF2's also tested for a magnet, and the other methods have spin only where it found one. Wavenumbers are with the slab held still, so by the reduced mass the stretch of a bond to one of its atoms is too low, by up to about half where that atom is much the lighter. Reactants and products are each at their lowest found, and apart, from runs that aren't among those timed here. Atoms count as bonded within 1.22 times the sum of their covalent radii plus 0.1 Å, and hollows of different stacking aren't told apart.", "search": "The learned potential PET-MAD began 18 scans and 40 guesses with the bonds half made, and refined the lowest, which it also tried at 24 other places. Another learned potential climbed from 32 copies of the lowest tops. DFT tried 3 of the lowest paths, and a lower one may exist. Moves between sites and conformers are taken to be faster than the step. One calculator jumped between all these structures, which is the likely cause of any warning on its trajectory's energy.", "known_errors": ["Against 15 barriers of small molecules on Ru, Rh, Ir and NiAl, derived from measurements (three are those of functionals that match molecular beams, one of them RPBE), the mean absolute error was 0.41 eV (46% of the mean size) in rev-vdW-DF2, 0.50 (55%) in r²SCAN+rVV10, 0.35 (39%) in optB88-vdW and 0.16 (18%) in RPBE. On average rev-vdW-DF2 put the 7 from the gas 0.56 eV (77%) too low, the 5 splittings on the surface 0.29 eV (31%) too low and the 3 recombinations 0.28 eV (22%) too high. In rev-vdW-DF2, 29 differences between them of over 0.2 eV (0.87 on average) were 58% off, and 86% had the right sign. So rev-vdW-DF2 missed our pass mark (0.2 eV and 25%, with differences under 50% off and 85% right in sign). RPBE met it. Trends between faces are barely tested. No measured case had a halogen, a precursor or a large ligand, or was on Mo or a silicide.", "A random 162 steps were searched again on PET-MAD alone, about three times as hard and from another seed. In rev-vdW-DF2 its top was over 0.1 eV lower (about 14% of a typical barrier) in 24, and that much higher in 11. Only 10 of the lower ones were converged saddles that lead to the products, and those were at most 0.5 eV lower.", "As a test of the program alone, VASP made r²SCAN+rVV10 single points on the same structures for 1099 steps of smaller fragments without spin. Its barriers differed from our DFT code's by a mean 0.004 eV (0.6% of their mean size), and by at most 0.03."], "outcome": "The top is a saddle that was converged on DFT's forces, with a negative curvature along its mode. DFT relaxations from its two sides gave the structures before and after it. Those could stop at 0.05 eV/Å, so either may be a shelf and no true minimum.", "top_above_the_reactants_eV": {"rev-vdW-DF2": 1.46, "r²SCAN+rVV10": 1.43, "optB88-vdW": 1.48, "RPBE": 1.91, "range": "0.48 eV, 31% of their mean size (0.05 eV without RPBE)"}, "reaction_energy_eV": {"rev-vdW-DF2": 0.45, "r²SCAN+rVV10": 0.27, "optB88-vdW": 0.56, "RPBE": 1.07, "range": "0.80 eV, 136% of their mean size (0.29 eV without RPBE)", "signs": "agree"}, "rates": {"about": "By transition-state theory, at kT/h over the highest in free energy of the top and the two sides, with no tunnelling, diffusion or count of equivalent paths. Where two fragments meet, a constant is per site, and is to be multiplied by both coverages. The adsorbate's atoms vibrate harmonically on a rigid slab, with imaginary modes and those under 50 cm⁻¹ raised to that, which understates the entropy of what is loosely bound.", "°C": [200, 300, 400], "forward": {"rev-vdW-DF2_zero_point_change_to_the_top_eV": -0.16, "rev-vdW-DF2_prefactor_over_the_top_at_300_°C_per_s": "2.4e+11", "log10_rate_constant_per_s": {"rev-vdW-DF2": [-2.5, 0.0, 1.7], "r²SCAN+rVV10": [-2.1, 0.2, 1.9], "optB88-vdW": [-2.7, -0.2, 1.5], "RPBE": [-7.3, -4.1, -1.7], "range": [5.2, 4.3, 3.6], "range_without_RPBE": [0.6, 0.4, 0.4]}}, "backward": {"rev-vdW-DF2_zero_point_change_to_the_top_eV": -0.1, "rev-vdW-DF2_prefactor_over_the_top_at_300_°C_per_s": "5.5e+12", "log10_rate_constant_per_s": {"rev-vdW-DF2": [3.0, 4.7, 5.9], "r²SCAN+rVV10": [1.4, 3.4, 4.8], "optB88-vdW": [3.9, 5.5, 6.6], "RPBE": [4.8, 6.2, 7.2], "range": [3.4, 2.8, 2.4], "range_without_RPBE": [2.5, 2.1, 1.8]}}}, "in_rev-vdW-DF2": {"apart": {"CH3C(O)O*": "O to 1 Ru (×2)", "O*": "O to 3 Ru", "CH2C(O)O*": "C to 1 Ru (×2); O to 2 Ru; O to 1 Ru", "OH*": "O to 3 Ru"}, "along_the_path": {"before": {"eV_against_the_top_on_the_structures_mesh": -0.99, "parting_C1–H2_Å": 1.1, "forming_H2–O8_Å": 2.58, "bonded": "O to 2 Ru (×3)"}, "top": {"eV_against_the_top_on_the_structures_mesh": 0.0, "parting_C1–H2_Å": 1.49, "forming_H2–O8_Å": 1.17, "bonded": "O to 2 Ru (×3)"}, "after": {"eV_against_the_top_on_the_structures_mesh": -0.28, "parting_C1–H2_Å": 2.96, "forming_H2–O8_Å": 0.98, "bonded": "O to 2 Ru (×3)"}}, "at_the_top": {"bonds_to_the_slab_Å": {"O6–Ru(s)": [2.17, 2.21], "O7–Ru(s)": [2.09, 2.21], "O8–Ru(s)": [2.0, 2.06]}, "own_bonds_Å": {"C1–H3": 1.09, "C1–H4": 1.09, "C1–C5": 1.4, "C5–O6": 1.33, "C5–O7": 1.33, "H2–O8": 1.17}, "bader_charge_e": -1.48, "bader_charges_e": {"C1": -0.12, "H2": 0.45, "H3": 0.06, "H4": 0.05, "C5": 1.2, "O6": -1.08, "O7": -1.09, "O8": -0.95}, "work_function_eV": {"clean": 5.2, "with_it": 4.97}, "d_band_centre_of_the_bonded_atoms_when_clean_eV": -1.38, "largest_move_of_a_slab_atom_Å": 0.11, "wavenumbers_cm-1": "1127i 113 142 203 236 248 272 299 427 516 548 610 634 653 918 925 978 1175 1197 1251 1364 1487 3042 3138", "structure_Å": "C1 0.00 0.00 3.11; H2 1.09 0.59 2.29; H3 -0.13 0.89 3.73; H4 0.38 -0.90 3.59; C5 -0.95 -0.17 2.09; O6 -1.30 -1.35 1.59; O7 -1.45 0.93 1.54; O8 1.94 0.97 1.57; Ru(s) -0.20 -1.66 -0.25; Ru(s) -2.88 -1.67 0.09; Ru(s) -0.27 1.10 -0.32; Ru(s) -2.93 1.10 0.08; Ru(s) 2.00 2.42 0.11; Ru(s) 2.06 -0.31 0.04"}}, "run_times": ["a search for a fragment's poses with the learned potential PET-MAD (63 atoms): 345 s on 16 vCPUs (AMD EPYC).", "a search for a step's saddles with the learned potential PET-MAD (64 atoms): 1,084 s on 16 vCPUs (AMD EPYC).", "rev-vdW-DF2 search for a saddle and its ends in our DFT code, with the learned potential PET-MAD choosing the steps, 2 runs (64 atoms): 119 to 1,073 s each on 16 vCPUs (AMD EPYC, Intel Xeon).", "rev-vdW-DF2 relaxation of a slab in our DFT code (56 atoms): 27 s on 16 vCPUs (AMD EPYC).", "rev-vdW-DF2 single point on a slab in our DFT code, with a search for lower electronic states, 3 runs (56 to 64 atoms): 19 to 386 s each on 16 vCPUs (AMD EPYC).", "r²SCAN+rVV10 single point on a slab in our DFT code, with a search for lower electronic states, 2 runs (56 to 64 atoms): 107 to 332 s each on 16 vCPUs (AMD EPYC, Intel Xeon).", "optB88-vdW single point on a slab in our DFT code, with a search for lower electronic states, 2 runs (56 to 64 atoms): 43 to 68 s each on 16 vCPUs (AMD EPYC, Intel Xeon).", "RPBE single point on a slab in our DFT code, with a search for lower electronic states, 2 runs (56 to 64 atoms): 29 to 44 s each on 16 vCPUs (AMD EPYC).", "searches for saddles and their ends with a learned potential, and not DFT (64 atoms): 24 s on one shared H100.", "rev-vdW-DF2 force constants of an adsorbate by finite differences in our DFT code, 2 runs (64 atoms): 280 to 281 s each on 16 vCPUs (AMD EPYC)."]}